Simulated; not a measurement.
{"formula": "W2SeS3", "space_group": "Pm", "property": "surface energy and band edges", "of": {"face": "(0 0 1)", "terminations": ["Se, with S at 0.16 Å beneath it as cut", "2 S, with 2 W at 1.55 Å beneath it as cut"]}, "method": {"name": "r²SCAN+rVV10 on a slab", "program": "dft"}, "notes": ["The cut breaks no bond between nearest neighbours.", "The slab's two sides differ, so its energy and stress are their means, and any pair of numbers is in the order of the terminations.", "The slab is bare and stoichiometric. A learned potential (PET-OMat) chose its cut.", "The values leave out spin–orbit coupling.", "The remaining notes are on the crystal's structure and ground state.", "The gap in r²SCAN+rVV10 is typically 20 to 30% too narrow, by our tests.", "With spin–orbit coupling a gap in r²SCAN+rVV10 is usually too narrow, so it needn't be nearer the real one than the gap without."], "caution": "Some of these results are doubtful; see the notes after them.", "structure": {"cell": {"a": 5.544, "b": 3.204, "c": 7.343, "beta": 120.31}, "sites": [["W", "1a", 0, 0, 0], ["W", "1b", 0.4943, 0.5, 0.9994], ["Se", "1a", 0.8442, 0, 0.2696], ["S", "1a", 0.5032, 0, 0.758], ["S", "1b", -0.0016, 0.5, 0.7539], ["S", "1b", 0.3274, 0.5, 0.2443]], "relaxed_in": "r²SCAN+rVV10", "starting_structure": "a calculated one from the Open Quantum Materials Database", "slab": {"atoms": 18, "thickness_A": 19.0, "surface_cell": {"a": 3.2, "b": 5.54, "gamma": 90.0}}}, "values": {"mean_surface_energy_J_per_m2": null, "ionisation_energy_eV": null, "electron_affinity_eV": null}, "ground_state": {"method": "r²SCAN+rVV10", "program": "dft", "energy_above_hull_meV_per_atom": 3, "magnetic_order": "none"}, "notes_on_the_results": {"notes": ["As cut, the slab has an electric field inside, from a polar cut or from charge that passes between its sides, and it wasn't relaxed. Another termination of this face needn't have one. Such a field tilts a slab's levels, and makes its energy depend on its thickness. So its figures are unreliable, and none is given as a value.", "The remaining notes are on the crystal's structure and ground state.", "The crystal's relaxation moved far from the starting structure."], "on_the_method": {"known_error": "None applies, since it gives no value."}}, "run_times": {"this_property": ["The learned potential PET-OMat, first guess at the structure, which DFT may not use (6 atoms): 9 s on 4 vCPUs (AMD EPYC).", "The learned potential PET-OMat, screening and relaxations of candidate slabs (at most 128 atoms, 14 faces): 2.5 min on 16 vCPUs (Intel Xeon).", "r²SCAN+rVV10 single point, 2 runs: 7 s (6 atoms, 112 k-points) and 25 s (18 atoms, 28 k-points, cell with vacuum) on 4 vCPUs (AMD EPYC).", "r²SCAN+rVV10 single point with band energies, 2 runs (6 atoms, bands at 1 k-point): 8 s (72 k-points) and 10 s (144 k-points) on 4 vCPUs (AMD EPYC).", "HSE06 single point with band energies (6 atoms, 144 k-points, bands at 3 k-points): 24 s on 16 vCPUs (AMD EPYC).", "Together these used 50 vCPU-minutes."]}}